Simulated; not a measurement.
{"formula": "Ag2WO4", "space_group": "Pnnm", "property": "relaxed structure and ground state", "method": {"name": "SCAN", "program": "VASP 6.6.1", "in_general": "The crystal is relaxed with density functional theory in VASP, a plane-wave PAW code, using SCAN, a meta-GGA functional, with spin. DFT starts from a learned potential's guess (PET-MAD or PET-OMat) where that lies near the starting structure, and from the starting structure too where the guess goes far. A few collinear magnetic orders are tried wherever a moment survives, and the relaxation keeps the starting symmetry unless such an order lowers it. All this is at 0 K, for perfectly ordered crystals, without zero-point energy, spin–orbit coupling, a Hubbard U or long-range dispersion forces. VASP gives the energies, forces and stresses, and our own optimiser moves the atoms and the cell, with the stress corrected for the finite cutoff."}, "structure": {"cell": {"a": 5.763, "b": 11.071, "c": 11.805}, "sites": [["Ag", "2a", 0, 0, 0], ["Ag", "2c", 0, 0.5, 0], ["Ag", "4e", 0, 0, 0.3651], ["Ag", "8h", 0.0352, 0.2356, 0.1793], ["W", "4f", 0, 0.5, 0.3477], ["W", "4g", 0.4437, 0.7548, 0], ["O", "4g", 0.1687, 0.6735, 0], ["O", "4g", 0.3584, 0.0928, 0], ["O", "8h", 0.1019, 0.8099, 0.3827], ["O", "8h", 0.1856, 0.5804, 0.2547], ["O", "8h", 0.2128, 0.3757, 0.3855]], "relaxed_in": "SCAN", "starting_structure": "a calculated one from the Materials Project", "before_relaxation": {"space_group": "Pnn2", "cell": {"a": 5.95, "b": 11.164, "c": 12.305}, "sites": [["Ag", "2a", 0, 0, 0], ["Ag", "2a", 0, 0, 0.3267], ["Ag", "2a", 0, 0, 0.6621], ["Ag", "2b", 0, 0.5, 0.3111], ["Ag", "4c", 0.0132, 0.2458, 0.1433], ["Ag", "4c", 0.0204, 0.2378, 0.4981], ["W", "2b", 0, 0.5, 0.6748], ["W", "2b", 0, 0.5, 0.964], ["W", "4c", 0.0359, 0.2494, 0.8216], ["O", "4c", 0.1276, 0.8109, 0.9366], ["O", "4c", 0.1354, 0.8114, 0.7086], ["O", "4c", 0.1497, 0.5872, 0.8205], ["O", "4c", 0.1858, 0.5795, 0.5821], ["O", "4c", 0.1921, 0.5751, 0.0567], ["O", "4c", 0.1985, 0.3666, 0.709], ["O", "4c", 0.2005, 0.3657, 0.9319], ["O", "4c", 0.2111, 0.6539, 0.3179]]}}, "values": {"volume_Å3_per_atom": 13.45, "density_g_per_cm3": 8.18, "formation_energy_eV_per_atom": -1.375, "band_gap_eV": 1.93, "least_direct_gap_eV": 1.97, "magnetic_order": "none"}, "notes_on_the_results": {"notes": ["Relaxed Ag₂WO₄: space group Pnnm, 56 atoms in the primitive cell, 13.45 Å³ per atom, 8.18 g/cm³", "The crystal began in space group Pnn2 with 56 atoms in the primitive cell, and ended within 0.03 Å of this higher symmetry.", "Neighbours: Ag1 has 6 O (2 at 2.31 and 4 at 2.54 Å). Ag2 has 2 O at 2.15 Å (180° apart). Ag3 has 4 O (2 at 2.20 and 2 at 2.46 Å, the nearest two 169° apart) and 1 Ag at 3.19 Å [AgO₄, with angles of 85, 102, 110 and 169°]. Ag4 has 6 O at 2.36 to 2.62 Å [1 more O at 3.06 Å]. W1 has 6 O (2 at 1.77, 2 at 1.90 and 2 at 2.23 Å) [WO₆ octahedron, uneven bonds, angles 72 to 103°]. W2 has 6 O at 1.81 to 2.11 Å [WO₆ octahedron, uneven bonds, angles 73 to 104°]. O1 has 1 W at 1.82 Å and 3 Ag (1 at 2.15 and 2 at 2.62 Å). O2 has 3 W (1 at 2.04 and 2 at 2.23 Å) and 1 Ag at 2.31 Å. O3 has 1 W at 1.81 Å and 3 Ag (1 at 2.20, 1 at 2.36 and 1 at 2.58 Å). O4 has 1 W at 1.77 Å and 3 Ag (1 at 2.46, 1 at 2.48 and 1 at 2.56 Å). O5 has 2 W at 1.90 and 2.11 Å (110° apart) and 2 Ag at 2.36 and 2.54 Å. The shortest Ag–W distance is 3.26 Å and W–W 3.27 Å.", "DFT ends in this structure from the starting structure. From a learned potential's guess it ends instead in another form, with space group Pnnm and 13.36 Å³ per atom, which is 9 meV per atom lower.", "Written out, that form is {\"group\": \"Pnnm\", \"cell\": {\"a\": 6.178, \"b\": 10.067, \"c\": 12.032}, \"sites\": [[\"Ag\", \"2a\", 0, 0, 0], [\"Ag\", \"2c\", 0, 0.5, 0], [\"Ag\", \"4e\", 0, 0, 0.2775], [\"Ag\", \"8h\", -0.0156, 0.246, 0.1452], [\"W\", \"4f\", 0, 0.5, 0.355], [\"W\", \"4g\", 0.5191, 0.7244, 0], [\"O\", \"4g\", 0.3036, 0.6069, 0], [\"O\", \"4g\", 0.3376, 0.0833, 0], [\"O\", \"8h\", 0.1877, 0.8254, 0.3861], [\"O\", \"8h\", 0.1862, 0.5757, 0.262], [\"O\", \"8h\", 0.1615, 0.3446, 0.3889]]}", "Neighbours in that form: Ag1 and Ag2 have 6 O (2 at 2.16 to 2.25 and 4 at 2.93 to 2.95 Å, the nearest two 180° apart) and 4 Ag at 3.03 to 3.10 Å [more O from 3.44 Å]. Ag3 has 4 O (2 at 2.14 and 2 at 2.48 Å, the nearest two 154° apart) and 2 Ag at 2.95 Å [AgO₄, with angles of 87, 107, 116 and 154°]. Ag4 has 5 O (2 at 2.21 to 2.23, 1 at 2.51 and 2 at 2.89 to 2.90 Å, the nearest two 159° apart) and 3 Ag (1 at 2.95, 1 at 3.03 and 1 at 3.10 Å) [2 more O at 3.17 to 3.24 Å]. W1 has 6 O (2 at 1.78, 2 at 1.90 and 2 at 2.18 Å) [WO₆ octahedron, uneven bonds, angles 74 to 102°]. W2 has 6 O (3 at 1.78 to 1.79 and 3 at 2.12 to 2.13 Å) [WO₆ octahedron, uneven bonds, angles 73 to 104°]. O1 has 1 W at 1.78 Å and 3 Ag (1 at 2.16 and 2 at 2.90 Å). O2 has 3 W (1 at 2.13 and 2 at 2.18 Å) and 1 Ag at 2.25 Å. O3 and O4 have 1 W at 1.78 to 1.79 Å and 3 Ag (1 at 2.14 to 2.21, 1 at 2.48 to 2.51 and 1 at 2.89 to 2.95 Å). O5 has 2 W at 1.90 and 2.12 Å and 2 Ag at 2.23 and 2.93 Å. The shortest W–W distance is 3.28 Å and Ag–W 3.48 Å.", "What follows is of the first structure, and not of that form.", "Formation energy: −1.375 eV per atom, from fcc Ag (space group Fm-3m), bcc W (space group Im-3m) and O₂ molecules.", "Magnetism: no moments survive from a start with parallel spins.", "Band gap (SCAN): 1.93 eV, indirect, from Γ to a point near k = (0, 0.39, 0). At their nearest, the two edges' k-points lie 0.22 Å⁻¹ apart. The least direct gap is 1.97 eV, at a point near k = (0, 0.24, 0). Here k is in the reciprocal axes of the conventional cell."]}, "run_times": {"this_calculation": ["The learned potential PET-MAD, first guess at the structure, which DFT may not use (56 atoms): 23 s on 4 vCPUs (Intel Xeon).", "VASP, SCAN single point, 2 runs (56 atoms, 12 k-points, spin-polarised, light settings): 96 min to 2.0 h each on 16 vCPUs (AMD EPYC).", "The learned potential PET-OMat, finite-difference Hessian to precondition DFT's relaxation, 5 runs (56 atoms): 17 to 35 s each on 4 vCPUs, summing to 2.2 min.", "VASP, SCAN relaxation, 3 runs (56 atoms): from 2.1 h (4 k-points, 12 steps) to 2.4 h (12 k-points, 10 steps) on 16 vCPUs, summing to 6.9 h.", "VASP, SCAN relaxation, 2 runs (56 atoms, 45 k-points, 3 steps): 62 to 92 min each on 32 vCPUs (AMD EPYC).", "VASP, SCAN single point with band energies (56 atoms, 12 k-points, bands at 76 k-points): 3.2 h on 16 vCPUs (AMD EPYC).", "Together these used 300 vCPU-hours."]}}